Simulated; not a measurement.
{"formula": "K3Pr2AcSe6", "space_group": "C2/m", "property": "refractive index and optical absorption", "method": {"name": "r²SCAN+rVV10 by independent particles, moved to HSE06's gap, without excitons, local fields, phonons or spin–orbit coupling", "program": "our DFT code", "known_error": "We have no test with 4f electrons held in the core, and in our tests on 54 other crystals with direct gaps over 1.2 eV, it missed the refractive index measured below the gap by 3% on average."}, "notes": ["The 4f electrons of Pr are held in the core, so every transition from or to them is missing, and the real crystal can absorb light below these onsets.", "The onsets share the error of HSE06's gap. In our tests on six semiconductors with 4f electrons in the core, HSE06's gap was narrower than the measured one, mostly an edge of absorption, by 0.35 eV on average and by up to 0.6.", "Coordinates of k are in the reciprocal axes of the conventional cell.", "The remaining notes are on the crystal's structure and ground state.", "Pr is calculated as trivalent, with its 4f electrons held in the core, so their moment and levels are left out. Its PAW file is pslibrary's, regenerated with an added f projector that was set by agreement with VASP.", "The gap in r²SCAN+rVV10 is usually too narrow, but the 4f levels that are left out, above all Pr's and Tb's, can really lie inside a wide gap, and make the real one narrower still.", "With spin–orbit coupling a gap in r²SCAN+rVV10 is usually too narrow, so it needn't be nearer the real one than the gap without.", "The ground state's values with spin–orbit coupling are our DFT code's without it, plus the changes that VASP finds in r²SCAN, since our DFT code can't add it with our PAW files that hold 4f electrons in the core."], "caution": "Some of these results are doubtful; see the notes after them.", "values": {"refractive_index_at_long_wavelengths": 2.25, "electronic_permittivity": 5.07, "refractive_index_at_589_nm": 2.4, "refractive_index_at_589_nm_by_polarisation": {"perpendicular to the ab plane": 2.28, "along b": 2.45, "along a": 2.45}, "birefringence_at_long_wavelengths": 0.124, "birefringence_at_589_nm": 0.167, "abbe_number": 11, "onset_of_direct_absorption_at_1_per_μm_eV": 3.27, "onset_above_band_gap_eV": 0.42, "onset_of_direct_absorption_at_10_per_μm_eV": 3.42, "direct_absorption_at_589_nm_per_μm": 0, "efficiency_of_an_ideal_solar_cell_0.5_μm_thick_by_direct_absorption_percent": 2.1}, "structure": {"cell": {"a": 7.649, "b": 13.251, "c": 7.99, "beta": 108.63}, "sites": [["K", "2a", 0, 0, 0], ["K", "4g", 0, 0.3344, 0], ["Pr", "4h", 0, 0.1668, 0.5], ["Ac", "2d", 0, 0.5, 0.5], ["Se", "4i", 0.2301, 0, 0.7181], ["Se", "8j", 0.244, 0.3287, 0.7179]], "relaxed_in": "r²SCAN+rVV10", "starting_structure": "a calculated one from the Alexandria database"}, "ground_state": {"method": "r²SCAN+rVV10", "program": "our DFT code", "energy_above_hull_meV_per_atom": 4, "magnetic_order_without_4f_moments": "none"}, "notes_on_the_results": {"notes": ["Every transition is moved up by 0.49 eV, which makes the least direct gap 3.15 eV, as in HSE06. The band gap in HSE06 is 2.85 eV, and without phonons nothing is absorbed between the two.", "The transition across r²SCAN+rVV10's least direct gap, at a point near k = (0.03, 0.92, −0.04), is forbidden or nearly so: its Kane energy 2|p|²/m is under 0.01 eV. The first transition at that point whose mean Kane energy is 1 eV or more lies 0.19 eV higher.", "Some polarisation reaches 1 per μm at 3.27 eV, and at 3.35 eV all of them do, a spread of 0.08 eV. The first polarisation lies along a and the last nearly perpendicular to the ab plane, 85° apart.", "Up to 10 eV, the mean ε₂, smoothed by 0.1 eV, has peaks of 7.0 at 4.0 eV and 8.6 at 6.4 eV.", "Sunlight (AM1.5G) offers 2.7 mA/cm² above the band gap of 2.85 eV, of which a film 500 nm thick on a mirror, with no reflection at its front, absorbs 0.9 by direct transitions. With only the radiative loss of a perfect absorber with that gap, a film's efficiency would be 2.1%.", "Spin–orbit coupling, which is left out, narrows the least direct gap by an estimated 0.06 eV, and may move the onsets by as much.", "The remaining notes are on the crystal's structure and ground state.", "The ground state's band edges weren't searched for again with spin–orbit coupling, so its gap with that may be too wide."]}, "run_times": {"this_property": ["Our DFT code, HSE06 single point with band energies (12 atoms, 3×3×3 k-mesh, bands at 7 k-points): 4.4 min on 32 vCPUs (Intel Xeon).", "Our DFT code, r²SCAN+rVV10 single point with independent-particle optics, 2 runs (12 atoms, 45 k-points): 42 s (1 k-point for the optics, 50 empty bands) and 28 min (89 empty bands, k·p interpolation between the k-points) on 4 vCPUs (Intel Xeon).", "Together these used 4.2 vCPU-hours."]}}